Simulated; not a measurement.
{"formula": "TlAgMnBr5", "space_group": "C2/c", "property": "magnetic ordering temperature, exchange couplings and magnons", "method": {"name": "r²SCAN linear response, with a classical Monte Carlo", "program": "The DFT code and UppASD 6.0.2"}, "notes": ["The spins are turned slightly, with all the electrons free to relax, and the energy is mapped on E = −Σ J e·e over pairs of unit vectors, so a positive J favours parallel spins.", "The response leaves out the U with which the crystal was relaxed.", "The Curie–Weiss temperature is much rougher than an ordering temperature, and can have the wrong sign where couplings compete.", "A coupling's neighbours are the number of such pairs that an atom of its first site has, on average.", "The values leave out spin–orbit coupling.", "The remaining notes are on the crystal's structure and ground state.", "r²SCAN+U+rVV10 can choose the wrong magnetic order, or give one to a crystal that really has none."], "caution": "Some of these results are doubtful; see the notes after them.", "structure": {"cell": {"a": 8.216, "b": 12.592, "c": 9.852, "beta": 108.49}, "sites": [["Tl", "4e", 0, 0.3312, 0.25], ["Ag", "4e", 0, 0.6674, 0.25], ["Mn", "4a", 0, 0, 0], ["Br", "4e", 0, 0.0691, 0.25], ["Br", "8f", 0.0799, 0.1996, 0.5779], ["Br", "8f", 0.1798, 0.4577, 0.9551]], "relaxed_in": "r²SCAN+U+rVV10 (U = 1.7 eV on Mn)", "starting_structure": "a calculated one from the Alexandria database"}, "values": {"curie_temperature_K": 200, "mean_field_temperature_K": 281, "curie_weiss_temperature_K": 281, "model_keeps_the_order": true, "magnon_bandwidth_meV": 63, "spin_wave_stiffness_meV_Å2": 244, "exchange_stiffness_pJ_per_m": 1.6, "mean_spins_with_what_they_induce_μB": {"Mn": 4.0}, "chief_couplings": [{"pair": "Mn–Mn", "distance_Å": 4.93, "neighbours": 2, "J_meV": 19.5}, {"pair": "Mn–Mn", "distance_Å": 7.52, "neighbours": 2, "J_meV": 9.9}, {"pair": "Mn–Mn", "distance_Å": 7.52, "neighbours": 2, "J_meV": 0.0}, {"pair": "Mn–Mn", "distance_Å": 8.13, "neighbours": 2, "J_meV": 2.2}, {"pair": "Mn–Mn", "distance_Å": 8.22, "neighbours": 2, "J_meV": 3.1}, {"pair": "Mn–Mn", "distance_Å": 8.24, "neighbours": 4, "J_meV": 0.6}, {"pair": "Mn–Mn", "distance_Å": 9.68, "neighbours": 4, "J_meV": 0.7}, {"pair": "Mn–Mn", "distance_Å": 9.85, "neighbours": 2, "J_meV": -1.1}]}, "ground_state": {"method": "r²SCAN+U+rVV10", "program": "dft", "energy_above_hull_meV_per_atom": 95, "magnetic_order": "ferromagnetic"}, "notes_on_the_results": {"notes": ["An oxide or a halide without a gap is often a false metal, whose couplings can be far from the real crystal's.", "In this calculation it is a metal. The moment on Ag (0.11 μB) counts as induced, and not as a spin. Induced moments are by Hirshfeld's partitioning.", "All of one atom's couplings add up to: Mn +72.7 meV. The model fades them out between 12 and 24 Å, and each sum is of the faded ones, though the chief couplings are given whole.", "In the model this order is stable against every small turn, so no spiral, canting or other order lies lower.", "The magnons are from linear spin-wave theory without anisotropy. Their stiffness is the geometric mean of three principal values that run from 200 to 320 meV Å². The higher magnons would be broadened by the electrons' spin flips.", "The response is on a k-mesh of 192 points, with a smearing of 0.1 eV.", "A metal's distant couplings converge slowly. In our test on 142 metals of up to 16 atoms, by the force theorem, a k-mesh 1.5 times as fine, with the couplings faded out by 36 Å, changed the mean-field temperature by a median 1%. It changed those stiffnesses and magnon speeds that we would give as values by a median 3%, and one in ten by over 14%, and it reversed the order's stability against small turns in 9 of the metals.", "The remaining notes are on the crystal's structure and ground state.", "The crystal comes out as a metal with its U, which suits insulators: a U favours moments, and an order of charges or orbitals that would open a gap can be missed."]}, "run_times": {"this_property": ["r²SCAN single point (16 atoms, 30 k-points, spin-polarised, light settings): 55 s on 4 vCPUs (Intel Xeon).", "r²SCAN single point with exchange couplings (16 atoms, 192 k-points, spin-polarised): 12 min on 8 vCPUs (Intel Xeon).", "UppASD, classical Heisenberg Monte Carlo temperature scan with the model's ground state and spin waves (2 spins and 244 couplings per cell, supercells of some thousands of spins): 2.4 min on 2 vCPUs (AMD EPYC).", "Together these used 1.7 vCPU-hours."]}}